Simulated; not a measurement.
{"material": "amorphous SiO₂/largely crystalline HfO₂ with an oxide layer of 75% Ti and 25% Ho", "family": "dipole layers between amorphous silica and largely crystalline hafnia", "design": {"dopant": "Ho", "codopant": "Ti", "share": 75}, "added_cations_1e14_per_cm2": {"Ho": 1.81, "Ti": 5.44}, "method": "Learned potentials made this structure. NEP89 quenched the two films, and PET-MAD relaxed them, and then, with every mass set to 25 u, melted the middle of the stack at 5000 K, held it at 3200 K for 4.5 ps, cooled it to 1400 K in 9 ps and then to 100 K, and relaxed it. r²SCAN in our DFT code at 500 eV (PAW, Γ point, dipole correction) then relaxed it for up to 12 steps, towards 0.12 eV/Å. Atoms tagged 0 stayed where the potentials put them, and those tagged 2 moved as one body. The undoped stacks' and crystalline oxides' values were calculated beforehand in our DFT code, with the same PAW files. A threshold shift is the vacuum step of a blank, which is the same stack with a layer of HfO₂, less this stack's. The learned potential is poor for open 4f shells, so it melted Y in place of Ho, and only the DFT relaxation tells the two apart. There Ho is trivalent, with its 4f electrons held in the core, so their levels are left out of the gap.", "check_against_measurements": "This method missed its check: for six elements, differences between mean shifts were 0.32 V off, where 0.25 was allowed and predicting no change gives 0.44. That supports a large change's direction, and not its size. The other quantities are unchecked. No measured shift was compared for Ho. Measured with Ti alone, in other stacks: about +0.25 V for 1 nm of its oxide (Maeng et al., Applied Physics Letters 96, 082905, 2010).", "limits": "There is no silicon channel, gate metal or fixed charge, and the layer was put at the interface by hand. The potentials have no explicit long-range electrostatics. PET-MAD's energies favour large dipoles more than r²SCAN's do, so it probably exaggerates differences between layers. The slab's free faces can set its gap. The melt's height is fixed by an assumed volume for each oxide, which the added thickness mostly repeats.", "note": "This is one small glass. Its step scatters from glass to glass by 0.6 to 1.2 V, depending on the layer, so only the mean of many is a prediction. A state's shares are as our DFT code divides it among the atoms, and another division would give other shares.", "caution": "Some of these results are doubtful; see the notes after them.", "zero_of_the_shifts": "The blank only adds HfO₂ to HfO₂, which should shift nothing, yet its vacuum step lies 0.26 ± 0.05 V from that of the stack with no layer, for an unknown cause. So the zero of these shifts is unsure by about that much, and those from the blank were mostly more negative than the measured ones. This layer's mean shift is negative from the blank and positive from the stack with no layer, so the calculation doesn't show which way it moves a threshold.", "threshold_shift_of_all_cells_V": {"mean": -0.212, "standard_error": 0.063, "cells": 127, "mean_from_the_stack_with_no_layer": 0.057}, "r2SCAN": {"vacuum_step_hafnia_less_silica_eV": -1.253, "slab_gap_eV": 3.046, "highest_filled_state_shares": {"Si": 0.0, "O": 0.95, "Hf": 0.05, "Ti": 0.0, "Ho": 0.0}, "lowest_empty_state_shares": {"Si": 0.0, "O": 0.19, "Hf": 0.02, "Ti": 0.79, "Ho": 0.0}, "threshold_shift_V": -0.363, "largest_force_left_eV_per_angstrom": 0.085, "dopants": {"Ho": {"effective_coordination_number": 5.28, "oxygen_bond_angstrom": 2.268, "share_of_its_oxygens_on_Si": 0.4, "share_of_its_oxygens_on_Hf": 0.4}, "Ti": {"effective_coordination_number": 4.58, "oxygen_bond_angstrom": 1.886, "share_of_its_oxygens_on_Si": 0.21, "share_of_its_oxygens_on_Hf": 0.62}}, "Si_O_Si_bridges": 44, "oxygens_on_one_Si": 8, "O_O_bonds": 0}, "structure_from_the_learned_potentials": {"cell_angstrom": [10.5, 10.5, 29.0], "elements": "Si O Si O O O O O O Si O O O O Si Si O Si O Si O O O O Si O Si Si O O Si O O Si Si Si O O O Si O Si O O O Si Si Si Si O O O O O O O O O O O Si Si O O Si O O Si O O O O Hf O O O O O O O O O O O Hf Hf Hf O Hf O O O O O Hf Hf O O Hf O Hf O O O Hf O O O O Hf Hf O O Hf O O O O Hf Hf O O Hf Hf O O Hf O O Hf O O O Hf Hf O O O Hf O Hf O Hf O O O Ti Ti Ti O Ti Ho O O O O Ti O O O O O Ti O O O Ho", "tags": "11101010110010101110000110000110000010011010110111100110111000100001110011112122211211121222111221212222121122212221211121121112211112211221222211111111111111111111111", "positions_angstrom": [[5.618, 9.918, 11.238], [0.19, 0.945, 10.479], [3.076, 8.874, 11.906], [9.895, 1.526, 6.215], [5.128, 5.754, 14.476], [2.95, 8.216, 5.493], [4.276, 9.939, 12.096], [3.954, 6.67, 8.918], [8.396, 3.434, 14.159], [9.987, 0.915, 11.942], [7.539, 0.433, 5.447], [5.524, 9.154, 5.418], [0.806, 7.057, 12.026], [8.316, 4.594, 7.859], [8.176, 9.12, 11.461], [4.426, 3.384, 8.741], [2.056, 2.677, 10.474], [7.211, 4.425, 9.005], [2.124, 5.835, 14.506], [0.412, 2.685, 6.758], [1.203, 8.597, 7.404], [1.874, 0.763, 8.383], [1.94, 2.366, 6.342], [7.188, 5.753, 9.939], [8.358, 6.006, 11.019], [10.326, 4.081, 6.193], [7.068, 9.426, 5.888], [8.041, 10.284, 8.488], [0.317, 2.795, 8.387], [5.427, 8.826, 10.024], [2.286, 3.117, 12.064], [9.375, 7.399, 7.439], [2.1, 6.208, 6.988], [9.219, 7.242, 5.821], [4.06, 9.236, 6.148], [2.875, 1.327, 7.193], [8.869, 2.095, 11.885], [3.12, 4.274, 8.413], [8.546, 5.795, 5.496], [8.107, 3.327, 12.555], [6.8, 9.449, 12.238], [1.636, 7.568, 6.215], [8.328, 7.523, 11.559], [5.764, 4.244, 8.388], [7.334, 3.121, 9.991], [6.093, 2.493, 10.874], [8.265, 1.59, 6.324], [4.13, 8.271, 9.199], [0.497, 6.73, 10.508], [4.692, 3.06, 10.312], [7.922, 9.818, 10.012], [0.289, 7.352, 5.288], [3.415, 0.221, 6.149], [9.758, 5.697, 10.325], [2.913, 8.666, 10.271], [9.588, 9.929, 8.152], [0.998, 7.546, 16.414], [5.967, 0.908, 10.717], [9.407, 9.893, 12.15], [7.849, 1.303, 7.902], [10.303, 8.498, 8.202], [2.657, 5.803, 8.462], [1.618, 5.979, 9.647], [7.112, 9.356, 7.52], [8.732, 4.411, 6.315], [4.313, 8.902, 7.699], [8.168, 8.371, 5.287], [1.114, 1.814, 9.456], [1.921, 9.518, 12.845], [0.031, 8.1, 9.737], [4.19, 2.051, 7.838], [7.878, 3.098, 5.822], [4.277, 10.054, 17.269], [5.252, 2.848, 14.904], [0.293, 5.544, 19.93], [0.821, 4.763, 16.693], [0.704, 4.155, 23.712], [7.875, 2.822, 19.413], [4.205, 4.156, 23.712], [0.705, 9.405, 23.713], [9.457, 1.746, 21.703], [4.274, 0.713, 20.079], [0.902, 9.883, 15.26], [7.705, 9.404, 23.712], [7.676, 9.602, 17.779], [6.594, 4.216, 14.901], [5.727, 7.298, 19.623], [4.206, 9.404, 23.712], [3.949, 4.645, 18.551], [5.956, 9.721, 21.893], [5.954, 1.748, 21.703], [9.456, 9.721, 21.892], [3.619, 4.393, 16.587], [7.26, 6.284, 15.59], [3.618, 2.405, 15.87], [2.454, 8.254, 23.283], [4.202, 6.964, 23.65], [5.562, 3.51, 18.986], [9.456, 3.004, 23.285], [5.743, 6.062, 17.872], [4.206, 5.589, 22.182], [7.707, 4.155, 23.713], [7.708, 6.962, 23.653], [4.207, 1.714, 23.659], [9.369, 6.98, 19.584], [2.455, 4.473, 21.894], [7.586, 8.18, 19.129], [4.693, 8.7, 18.811], [9.456, 4.468, 21.89], [5.956, 3.004, 23.286], [9.456, 8.253, 23.284], [6.147, 0.471, 17.815], [0.705, 6.962, 23.657], [4.207, 0.342, 22.187], [2.45, 7.0, 21.699], [2.425, 3.4, 19.139], [0.706, 1.714, 23.658], [3.867, 1.648, 17.739], [7.367, 4.493, 18.464], [0.521, 9.414, 17.222], [2.457, 1.752, 21.704], [3.75, 7.368, 16.236], [9.444, 1.482, 19.506], [2.455, 3.006, 23.287], [0.729, 0.669, 20.05], [3.61, 0.328, 15.483], [2.517, 1.351, 19.397], [5.957, 4.472, 21.894], [5.956, 6.997, 21.701], [6.071, 1.627, 19.523], [7.574, 5.798, 20.063], [4.394, 5.841, 20.096], [10.39, 2.973, 18.6], [7.707, 0.339, 22.185], [0.705, 5.591, 22.183], [10.424, 8.391, 18.852], [9.852, 6.213, 14.704], [7.705, 1.712, 23.655], [0.707, 0.341, 22.186], [8.912, 8.55, 16.463], [7.708, 5.588, 22.183], [9.459, 6.997, 21.701], [5.955, 8.254, 23.282], [2.456, 9.725, 21.895], [8.967, 5.841, 17.836], [2.356, 5.924, 18.309], [0.88, 4.469, 18.535], [5.514, 7.035, 16.187], [8.943, 6.733, 16.133], [0.914, 3.737, 12.645], [1.844, 0.665, 14.117], [0.874, 7.85, 14.0], [3.384, 4.365, 12.329], [6.493, 3.005, 12.384], [6.067, 8.746, 16.506], [8.23, 4.908, 12.202], [2.206, 6.165, 16.506], [7.686, 0.369, 19.971], [1.707, 2.307, 15.269], [3.501, 7.444, 12.619], [2.259, 10.198, 18.0], [9.395, 0.255, 17.825], [3.598, 5.8, 13.397], [0.274, 1.183, 13.31], [7.244, 3.809, 16.651], [2.808, 1.817, 12.918], [0.253, 3.988, 14.599]]}, "structure_after_r2SCAN": {"cell_angstrom": [10.5, 10.5, 29.0], "elements": "Si O Si O O O O O O Si O O O O Si Si O Si O Si O O O O Si O Si Si O O Si O O Si Si Si O O O Si O Si O O O Si Si Si Si O O O O O O O O O O O Si Si O O Si O O Si O O O O Hf O O O O O O O O O O O Hf Hf Hf O Hf O O O O O Hf Hf O O Hf O Hf O O O Hf O O O O Hf Hf O O Hf O O O O Hf Hf O O Hf Hf O O Hf O O Hf O O O Hf Hf O O O Hf O Hf O Hf O O O Ti Ti Ti O Ti Ho O O O O Ti O O O O O Ti O O O Ho", "tags": "11101010110010101110000110000110000010011010110111100110111000100001110011112122211211121222111221212222121122212221211121121112211112211221222211111111111111111111111", "positions_angstrom": [[5.551, 9.897, 11.266], [0.126, 0.903, 10.431], [3.008, 8.822, 11.874], [9.895, 1.526, 6.215], [4.881, 5.582, 14.377], [2.95, 8.216, 5.493], [4.195, 9.905, 12.102], [3.954, 6.67, 8.918], [8.335, 3.318, 14.092], [9.898, 0.838, 11.876], [7.539, 0.433, 5.447], [5.524, 9.154, 5.418], [0.78, 6.966, 11.98], [8.316, 4.594, 7.859], [8.109, 9.064, 11.439], [4.426, 3.384, 8.741], [2.048, 2.585, 10.456], [7.206, 4.408, 8.999], [1.879, 5.774, 14.366], [0.412, 2.685, 6.758], [1.203, 8.597, 7.404], [1.874, 0.763, 8.383], [1.94, 2.366, 6.342], [7.154, 5.728, 9.941], [8.345, 5.963, 10.994], [10.326, 4.081, 6.193], [7.068, 9.426, 5.888], [8.041, 10.284, 8.488], [0.317, 2.795, 8.387], [5.388, 8.822, 10.037], [2.179, 3.025, 12.042], [9.375, 7.399, 7.439], [2.1, 6.208, 6.988], [9.219, 7.242, 5.821], [4.06, 9.236, 6.148], [2.875, 1.327, 7.193], [8.724, 1.964, 11.799], [3.12, 4.274, 8.413], [8.546, 5.795, 5.496], [8.093, 3.258, 12.487], [6.744, 9.389, 12.235], [1.636, 7.568, 6.215], [8.286, 7.469, 11.561], [5.764, 4.244, 8.388], [7.301, 3.1, 9.991], [6.054, 2.48, 10.871], [8.265, 1.59, 6.324], [4.104, 8.273, 9.191], [0.465, 6.692, 10.46], [4.665, 3.048, 10.308], [7.88, 9.797, 10.004], [0.289, 7.352, 5.288], [3.415, 0.221, 6.149], [9.72, 5.677, 10.25], [2.865, 8.677, 10.229], [9.588, 9.929, 8.152], [0.727, 7.43, 16.264], [5.925, 0.893, 10.778], [9.364, 9.804, 12.117], [7.849, 1.303, 7.902], [10.303, 8.498, 8.202], [2.657, 5.803, 8.462], [1.602, 5.955, 9.626], [7.112, 9.356, 7.52], [8.732, 4.411, 6.315], [4.313, 8.902, 7.699], [8.168, 8.371, 5.287], [1.079, 1.776, 9.437], [1.814, 9.415, 12.802], [0.015, 8.085, 9.733], [4.19, 2.051, 7.838], [7.878, 3.098, 5.822], [3.976, 9.849, 17.095], [5.036, 2.682, 14.73], [-0.038, 5.347, 19.737], [0.52, 4.659, 16.508], [0.339, 3.938, 23.491], [7.507, 2.618, 19.217], [3.841, 3.938, 23.491], [0.34, 9.187, 23.491], [9.092, 1.529, 21.482], [3.921, 0.486, 19.862], [0.619, 9.76, 15.128], [7.34, 9.186, 23.49], [7.347, 9.404, 17.564], [6.378, 4.031, 14.674], [5.419, 7.069, 19.414], [3.842, 9.187, 23.491], [3.601, 4.432, 18.368], [5.591, 9.504, 21.671], [5.589, 1.531, 21.482], [9.092, 9.504, 21.67], [3.298, 4.228, 16.402], [7.015, 6.082, 15.414], [3.395, 2.265, 15.702], [2.09, 8.036, 23.062], [3.837, 6.747, 23.429], [5.226, 3.312, 18.76], [9.092, 2.787, 23.064], [5.444, 5.848, 17.668], [3.841, 5.372, 21.961], [7.343, 3.938, 23.492], [7.343, 6.745, 23.432], [3.842, 1.497, 23.438], [9.028, 6.784, 19.376], [2.09, 4.256, 21.673], [7.268, 7.977, 18.902], [4.407, 8.486, 18.592], [9.092, 4.251, 21.669], [5.591, 2.787, 23.064], [9.092, 8.036, 23.062], [5.819, 0.273, 17.592], [0.341, 6.745, 23.435], [3.842, 0.125, 21.966], [2.085, 6.782, 21.477], [2.061, 3.198, 18.92], [0.342, 1.496, 23.437], [3.576, 1.466, 17.565], [7.043, 4.285, 18.24], [0.189, 9.266, 17.085], [2.093, 1.534, 21.483], [3.48, 7.226, 16.078], [9.083, 1.301, 19.293], [2.091, 2.789, 23.066], [0.369, 0.485, 19.821], [3.316, 0.161, 15.307], [2.176, 1.153, 19.193], [5.592, 4.254, 21.673], [5.592, 6.78, 21.479], [5.707, 1.428, 19.3], [7.22, 5.601, 19.845], [4.053, 5.637, 19.884], [10.006, 2.812, 18.373], [7.342, 0.122, 21.964], [0.34, 5.374, 21.961], [10.098, 8.198, 18.677], [9.63, 6.107, 14.518], [7.341, 1.495, 23.433], [0.342, 0.124, 21.964], [8.63, 8.366, 16.263], [7.343, 5.371, 21.962], [9.094, 6.78, 21.479], [5.591, 8.037, 23.061], [2.092, 9.508, 21.674], [8.673, 5.634, 17.65], [2.047, 5.756, 18.148], [0.527, 4.288, 18.331], [5.249, 6.84, 15.997], [8.69, 6.552, 15.949], [0.784, 3.656, 12.537], [1.669, 0.506, 14.067], [0.603, 7.764, 13.919], [3.26, 4.28, 12.264], [6.443, 3.037, 12.38], [5.801, 8.557, 16.275], [8.264, 4.831, 12.146], [1.931, 6.052, 16.363], [7.328, 0.167, 19.748], [1.465, 2.178, 15.221], [3.478, 7.384, 12.514], [1.956, 10.016, 17.813], [9.053, 0.073, 17.623], [3.372, 5.739, 13.295], [0.137, 1.152, 13.247], [6.98, 3.589, 16.439], [2.685, 1.755, 12.946], [0.067, 3.826, 14.481]]}, "notes_on_the_results": {"known_limit": "Where our DFT code holds a lanthanide's 4f shell in the core, it uses pslibrary's PAW files with an added f projector. That projector was set by agreement with VASP, so a repeat in VASP isn't wholly independent. "}, "run_times": ["melt and quench of 2 cells with the learned potential PET-MAD, 64 runs (167 atoms): 1,998 to 6,622 s each on 4 vCPUs (AMD EPYC, Intel Xeon).", "r²SCAN relaxation in our DFT code, 128 runs (167 atoms): 124 to 1,223 s each on 16 vCPUs (AMD EPYC, Intel Xeon).", "HSE06 single point in our DFT code, 4 runs (167 atoms): 518 to 1,206 s each on 16 vCPUs (AMD EPYC, Intel Xeon)."]}